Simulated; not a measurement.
{"conductor": "Nb (bcc)", "boundary": "Σ59 (3 3 10)[1-10] symmetric tilt boundary", "disorientation_deg": 46.0, "series": ["The resistance of grain boundaries in Nb (bcc): symmetric tilt about [1-10]", "The resistance of the Σ59 (3 3 10)[1-10] symmetric tilt boundary in cubic conductors"], "method": "Landauer transmission at zero bias between two semi-infinite perfect crystals, from plane-wave PAW DFT in our DFT code, in r²SCAN, PBEsol and LAK (the meta-GGA of Lebeda, Aschebrock and Kümmel), all on one structure. The junction's potential comes from a slab of 179 atoms, with about 15 Å or more of each crystal, k-points that span 38 Å or more, a Gaussian smearing of 0.1 eV and no search for lower electronic states. Each crystal's potential comes from a bulk run of its own. The plane waves fade out smoothly around 330 eV in r²SCAN, 300 eV in PBEsol and 570 eV in LAK. The conductance per area, G, is averaged over the electrons' energies at 300 K, with the atoms at rest, and is summed over 282 inequivalent k-points in r²SCAN, which the program refined. With G₁ and G₂ the perfect crystals' ballistic conductances, the specific resistance is 1/G − (1/G₁ + 1/G₂)/2, a formula that takes the arriving electrons' directions to be randomised. 1 fΩ m² is 10⁻¹⁵ Ω m². In r²SCAN, PBEsol and LAK we left out the program's second self-consistent run, at 300 K and on refined k-points.", "structure_found_by": "The clean boundary is flat, ordered and at 0 K. 3,712 trials on interatomic potentials, ranked by the learned potential PET-MAD, proposed its forms. r²SCAN relaxed the best in a periodic bicrystal, whose boundaries are about 13 Å apart, and this is the lowest that ended soundly, or the simplest that ties with it. It was then set between two perfect crystals at r²SCAN's lattice, which were held at the offset of that bicrystal's grains, and r²SCAN relaxed the 25 Å between them again, in a slab with about 7 Å or more of each.", "tests": "On 15 ordered grain boundaries in 11 conductors, 25 Å of each crystal in the slab changed the resistance by at most 0.5%. Relaxing a region about 10 Å thicker around each of those boundaries changed its resistance by at most 2%. As a second code, SIESTA with TBtrans repeated 200 of our smaller ordered boundaries in PBEsol, on the same structures and by the same formula. Of those, 95 had a guest, and 183 were drawn at random. It gave no result on 2 more. Our DFT code's whole resistance differed from SIESTA's by a median 1.3%, and by at most 20%.", "lab_check": "This method missed its lab check. As a share of what measured polycrystals show for each boundary crossed, which is itself uncertain by up to twofold, the median resistance of clean coincidence boundaries was about 90% in Al, 20% in Cu and 20% in Ni. Against less certain measurements it was about 50% in Au and 80% in Mo. Aluminium's coherent twin resisted 9 times as much as in its one measurement, in each of two programs. Earlier studies by this method missed too, as real boundaries in bulk metals resisted more than the calculated ones.", "results": {"r²SCAN": {"specific_resistance_fOhm_m2": 0.761, "conductance_per_fOhm_m2": 0.7786, "perfect_crystal's_ballistic_conductance_per_fOhm_m2": 1.91, "percent_of_channels_reflected": 59.2, "program's_estimate_of_the_k_sum's_error_in_the_conductance_percent": 0.9}, "PBEsol": {"specific_resistance_fOhm_m2": 0.734, "conductance_per_fOhm_m2": 0.7988, "perfect_crystal's_ballistic_conductance_per_fOhm_m2": 1.93, "percent_of_channels_reflected": 58.6, "program's_estimate_of_the_k_sum's_error_in_the_conductance_percent": 0.7}, "LAK": {"specific_resistance_fOhm_m2": 0.79, "conductance_per_fOhm_m2": 0.7571, "perfect_crystal's_ballistic_conductance_per_fOhm_m2": 1.88, "percent_of_channels_reflected": 59.8, "program's_estimate_of_the_k_sum's_error_in_the_conductance_percent": 0.7}}, "range_across_methods_as_percent_of_their_mean": 7.4, "resistivity_that_one_such_boundary_across_a_line_every_10_nm_would_add_uOhm_cm": {"r²SCAN": 7.61, "PBEsol": 7.34, "LAK": 7.9}, "copper_calculated_likewise": {"boundary": "Σ5 (210)[001] symmetric tilt boundary", "specific_resistance_fOhm_m2": {"r²SCAN": 0.142, "PBEsol": 0.14, "LAK": 0.146}, "this_boundary's_over_that": {"r²SCAN": 5.4, "PBEsol": 5.2, "LAK": 5.4}}, "the_boundary": {"about": "In r²SCAN, for the clean boundary in the periodic bicrystal. A bond joins atoms within 3.99 Å. An atom is disturbed if its neighbours lie, as a root mean square, over a tenth of the shortest bond from their places in either grain. The grains are distorted even in their middles, so the bicrystal's two boundaries interact. ", "lattice_constants_A": [3.303, 3.303, 3.303], "energy_J_m2": 1.23, "excess_volume_A3_per_A2": 0.11, "repeat's_area_A2": 59.3, "the_boundary's_plane_is": "no mirror or glide plane", "disturbed_atoms_per_nm2": 30.4, "net_bonds_missing_per_nm2": 1.7, "shortest_distances_A": {"bicrystal": {"Nb–Nb": 2.44}, "bulk": {"Nb–Nb": 2.86}}}, "its_electrons": {"method": "r²SCAN", "percent_reflected_at_0.15_eV_below_the_Fermi_level_at_it_and_0.15_eV_above": [61, 59, 58], "least_and_most_Bader_charge_e": {"between_the_crystals": {"Nb": [-0.26, 0.07]}, "in_the_lower_crystal": {"Nb": 0.0}}}, "structure": {"repeat_in_the_plane_A": [[4.6718, 0.0, 0.0], [0.0, 12.687, 0.0]], "lower_crystal": {"fills_the_heights_below_A": 0.236, "vectors_A": [[-4.6718, 0.0, 0.0], [0.0, -12.687, 0.0], [2.3359, 4.9458, 0.3041]], "atoms_A": [["Nb", 1.663, 1.308, 6.166]]}, "atoms_between_A": [["Nb", 4.0, 8.815, 0.386], ["Nb", 1.669, 1.093, 0.696], ["Nb", 3.999, 6.025, 1.017], ["Nb", 1.671, 10.972, 1.282], ["Nb", 4.005, 3.253, 1.612], ["Nb", 1.666, 8.163, 1.913], ["Nb", 4.015, 0.453, 2.189], ["Nb", 1.664, 5.376, 2.546], ["Nb", 4.006, 10.312, 2.798], ["Nb", 1.684, 2.605, 3.142], ["Nb", 4.002, 7.499, 3.459], ["Nb", 1.683, 12.48, 3.682], ["Nb", 4.013, 4.727, 4.089], ["Nb", 1.656, 9.647, 4.316], ["Nb", 4.034, 1.963, 4.654], ["Nb", 1.659, 6.829, 4.992], ["Nb", 3.995, 11.831, 5.168], ["Nb", 1.69, 4.071, 5.624], ["Nb", 3.974, 8.974, 5.829], ["Nb", 1.696, 1.317, 6.141], ["Nb", 4.008, 6.154, 6.559], ["Nb", 1.625, 11.169, 6.639], ["Nb", 4.036, 3.413, 7.178], ["Nb", 1.634, 8.293, 7.359], ["Nb", 3.971, 0.664, 7.634], ["Nb", 3.923, 10.494, 8.123], ["Nb", 1.707, 5.488, 8.139], ["Nb", 1.691, 2.762, 8.714], ["Nb", 4.004, 7.635, 8.9], ["Nb", 1.52, 0.031, 9.081], ["Nb", 1.604, 9.865, 9.606], ["Nb", 4.112, 4.881, 9.686], ["Nb", 3.901, 2.169, 10.279], ["Nb", 1.713, 7.095, 10.475], ["Nb", 3.727, 12.144, 10.499], ["Nb", 4.066, 9.346, 11.143], ["Nb", 2.031, 4.276, 11.286], ["Nb", 1.173, 1.297, 11.925], ["Nb", 1.264, 11.337, 11.927], ["Nb", 3.889, 6.6, 12.07], ["Nb", 2.182, 8.874, 12.748], ["Nb", 0.212, 3.819, 12.843], ["Nb", 3.339, 11.777, 13.337], ["Nb", 3.094, 1.85, 13.657], ["Nb", 1.1, 6.432, 13.681], ["Nb", 0.261, 9.41, 14.233], ["Nb", 2.976, 4.515, 14.477], ["Nb", 0.783, 12.335, 14.775], ["Nb", 3.087, 7.247, 15.199], ["Nb", 0.648, 2.34, 15.302], ["Nb", 2.898, 10.073, 15.739], ["Nb", 0.7, 5.035, 16.063], ["Nb", 3.012, 0.183, 16.267], ["Nb", 0.646, 7.854, 16.69], ["Nb", 2.997, 2.917, 16.872], ["Nb", 0.649, 10.689, 17.231], ["Nb", 2.999, 5.696, 17.57], ["Nb", 0.649, 0.791, 17.777], ["Nb", 2.983, 8.54, 18.178], ["Nb", 0.677, 3.567, 18.427], ["Nb", 3.002, 11.343, 18.753], ["Nb", 0.639, 6.38, 19.081], ["Nb", 2.995, 1.441, 19.31], ["Nb", 0.657, 9.204, 19.683], ["Nb", 3.003, 4.236, 19.963], ["Nb", 0.667, 12.0, 20.266], ["Nb", 2.984, 7.051, 20.591], ["Nb", 0.666, 2.098, 20.84], ["Nb", 2.999, 9.862, 21.187], ["Nb", 0.663, 4.897, 21.481], ["Nb", 3.002, 12.657, 21.775], ["Nb", 0.656, 7.708, 22.104], ["Nb", 3.001, 2.759, 22.374], ["Nb", 0.669, 10.514, 22.707], ["Nb", 3.0, 5.561, 23.009], ["Nb", 0.666, 0.626, 23.304], ["Nb", 3.003, 8.366, 23.621], ["Nb", 0.668, 3.413, 23.91], ["Nb", 3.006, 11.16, 24.217], ["Nb", 0.667, 6.207, 24.519], ["Nb", 3.005, 1.267, 24.825]], "upper_crystal": {"fills_the_heights_above_A": 24.982, "vectors_A": [[4.6718, 0.0, 0.0], [0.0, 12.687, 0.0], [-2.3359, -4.9458, 0.3041]], "atoms_A": [["Nb", 3.009, 11.379, 18.748]]}}, "run_times": ["r²SCAN relaxation between two leads, in our DFT code (127 atoms): 323 s on 32 vCPUs (Intel Xeon).", "r²SCAN transmission in our DFT code (179 atoms): 171 s on one H100.", "PBEsol transmission in our DFT code (179 atoms): 132 s on one H100.", "LAK transmission in our DFT code (179 atoms): 277 s on one H100."]}